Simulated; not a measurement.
{"formula": "LaOI", "space_group": "P4/nmm", "property": "lattice thermal conductivity", "of": {"temperature_K": 300}, "method": {"name": "the phonons' Boltzmann equation with three-phonon, four-phonon and isotope scattering, and wave-like tunnelling between branches, on forces from r²SCAN+rVV10", "program": "The DFT code, phono3py 4.13 and FourPhonon 1.3, with our own scripts for the force constants", "known_error": "In our test of r²SCAN+rVV10 near 300 K on 14 crystals of layers or chains, and none of molecules, it was typically a factor of 1.4 from the measured value, and mostly too high."}, "notes": ["The conductivity is a mean over directions, for the perfect lattice as it is at 0 K, whether or not that survives to this temperature.", "The force constants were fitted to the forces in 108 randomly displaced supercells, with Born charges found by perturbation theory with r²SCAN.", "Across weak bonds the value is the least sure: in three layered crystals, other random supercells moved it by 11 to 24%, and the ratio of the best direction to the worst by up to 37%.", "The strongest bonds set the cubic forces' share, which says little of a loosely held atom.", "The carriers' medians are weighted by the heat that each mode carries, and that of the free path needn't be the product of the other two. These medians follow whichever modes still carry the heat, so more scattering can raise them.", "The carriers' speed along a direction is only its part that way, and the figures that name no direction are of the mean.", "Branches are counted from the lowest at each wavevector.", "The phonons' mesh has 2,023 wavevectors, and a listed mode's share of the heat is that of all its equivalent wavevectors together. The modes nearest Γ also stand for the longer waves that the mesh misses, so their shares, and those of the lowest frequencies, depend on the mesh.", "Tunnelling between branches is in the conductivity, and is left out of the shares of the heat and of the medians.", "The grains' walls are taken to scatter every phonon. The values by axis within one grain include tunnelling.", "Wavevectors q are in the reciprocal axes of the conventional cell.", "The values leave out spin–orbit coupling.", "The remaining notes are on the crystal's structure and ground state.", "The gap in r²SCAN+rVV10 is typically 20 to 30% too narrow, by our tests.", "With spin–orbit coupling a gap in r²SCAN+rVV10 is usually too narrow, so it needn't be nearer the real one than the gap without."], "caution": "Some of these results are doubtful; see the notes after them.", "structure": {"origin_choice": 2, "cell": {"a": 4.153, "c": 9.135}, "sites": [["La", "2c", 0.25, 0.25, 0.1297], ["O", "2a", 0.75, 0.25, 0], ["I", "2c", 0.25, 0.25, 0.666]], "relaxed_in": "r²SCAN+rVV10", "starting_structure": "a measured one from the Crystallography Open Database"}, "values": {"conductivity_W_per_m_K": 6.0, "conductivity_by_axis_W_per_m_K": {"a": 8.5, "b": 8.5, "c": 1.1}, "isotopically_pure_conductivity_W_per_m_K": 6.0, "conductivity_in_100_nm_grains_W_per_m_K": 4.2, "conductivity_by_axis_within_one_100_nm_grain_W_per_m_K": {"a": 5.9, "b": 5.9, "c": 0.85}, "frequency_below_which_heat_is_carried_in_100_nm_grains_cm-1": {"50%": 66, "90%": 331}, "percent_of_heat_by_the_lowest_three_branches_in_100_nm_grains": 57, "lattice_thermal_diffusivity_mm2_per_s": 4.2, "isochoric_heat_capacity_MJ_per_m3_K": 1.43, "heat_carriers": {"median_free_path_nm": 32, "median_speed_km_per_s": 2.1, "median_lifetime_ps": 15, "percent_of_heat_capacity_that_carries_half_the_heat": 3.9}, "heat_carriers_along_the_best_direction": {"median_speed_km_per_s": 1.8, "median_lifetime_ps": 16, "percent_of_heat_capacity_that_carries_half_the_heat": 2.4}, "heat_carriers_along_the_worst_direction": {"median_speed_km_per_s": 0.64, "median_lifetime_ps": 14, "percent_of_heat_capacity_that_carries_half_the_heat": 2.3}, "frequency_below_which_heat_is_carried_cm-1": {"50%": 55, "90%": 301}, "percent_of_heat_by_frequency_cm-1": {"0 to 50": 44, "50 to 100": 38, "100 to 150": 5, "150 to 200": 1, "200 to 250": 0, "250 to 300": 1, "300 to 350": 5, "350 to 400": 3, "over 400": 2}, "percent_of_heat_by_branch": {"1": 20, "2": 21, "3": 27, "4": 5, "5": 5, "6": 3, "7 to 18": 20}, "modes_that_carry_the_most_heat": [{"branch": 3, "at": "q = (1/17, 0, 0)", "equivalent_wavevectors": 4, "frequency_cm-1": 20, "speed_km_per_s": 4.1, "lifetime_ps": 190, "percent_of_heat": 4.9}, {"branch": 3, "at": "q = (1/17, 0, 1/7)", "equivalent_wavevectors": 8, "frequency_cm-1": 22, "speed_km_per_s": 3.7, "lifetime_ps": 56, "percent_of_heat": 2.2}, {"branch": 2, "at": "q = (1/17, 0, 0)", "equivalent_wavevectors": 4, "frequency_cm-1": 13, "speed_km_per_s": 2.7, "lifetime_ps": 130, "percent_of_heat": 1.4}, {"branch": 2, "at": "q = (1/17, 1/17, 0)", "equivalent_wavevectors": 4, "frequency_cm-1": 17, "speed_km_per_s": 2.6, "lifetime_ps": 150, "percent_of_heat": 1.3}, {"branch": 3, "at": "q = (2/17, 0, 1/7)", "equivalent_wavevectors": 8, "frequency_cm-1": 40, "speed_km_per_s": 3.5, "lifetime_ps": 39, "percent_of_heat": 1.1}, {"branch": 3, "at": "q = (2/17, 1/17, 1/7)", "equivalent_wavevectors": 16, "frequency_cm-1": 44, "speed_km_per_s": 3.4, "lifetime_ps": 22, "percent_of_heat": 1.1}, {"branch": 2, "at": "q = (1/17, 1/17, 1/7)", "equivalent_wavevectors": 8, "frequency_cm-1": 19, "speed_km_per_s": 2.4, "lifetime_ps": 67, "percent_of_heat": 1.0}, {"branch": 2, "at": "q = (1/17, 0, 1/7)", "equivalent_wavevectors": 8, "frequency_cm-1": 15, "speed_km_per_s": 2.4, "lifetime_ps": 60, "percent_of_heat": 1.0}], "heat_capacity_weighted_anharmonic_linewidth_percent_of_frequency": 1.5, "cubic_forces_at_classical_thermal_displacements_percent_of_harmonic": 15, "four_phonon_percent_of_heat_carrying_phonons_scattering": 10, "tunnelling_percent_of_conductivity": 1}, "ground_state": {"method": "r²SCAN+rVV10", "program": "dft", "energy_above_hull_meV_per_atom": 0, "magnetic_order": "none"}, "notes_on_the_results": {"notes": ["The conductivity would be 15% higher without four-phonon scattering, and 8% lower in the relaxation-time approximation.", "Our own correction for the longest sound waves, which phono3py's mesh samples poorly, gives 6% of the conductivity.", "By the fitted force constants, the lowest optical mode at Γ is 64 cm⁻¹, moving the atoms mostly perpendicular to c, with 97% of its kinetic energy on I; and the lowest mode of the waves that double the cell, at Z, is 20 cm⁻¹, moving the atoms mostly perpendicular to c, with 57% of its kinetic energy on La and 37% on I. Under 40 cm⁻¹ the fit can be off by tens of cm⁻¹, and can hide a weak instability. A mode can be low because its atoms are heavy, so these shares needn't show which atom is held most loosely.", "A separate calculation of its harmonic spectrum, by frozen waves, found no imaginary mode at its own wavevectors."]}, "run_times": {"this_property": ["Drawing of randomly displaced supercells: 1 s on 4 vCPUs (AMD EPYC).", "r²SCAN+rVV10 single point, 84 runs: from 9 s (18 atoms, 6 k-points) to 27 s (24 atoms, 12 k-points) on 4 vCPUs (AMD EPYC), summing to 24 min.", "r²SCAN+rVV10 single point, 28 runs (30 atoms): from 8 s to 12 s (both of those: 2×2×2 k-mesh) on 16 vCPUs (AMD EPYC), summing to 4.7 min.", "r²SCAN DFPT permittivity and Born charges with their ground state (6 atoms, 64 k-points, further k-points of its own for the field's response): 25 s on 4 vCPUs (AMD EPYC).", "phono3py and FourPhonon, phonon Boltzmann transport with three-phonon scattering and randomly sampled four-phonon processes, after a fit of force constants to given forces (6 atoms, 2,023 three-phonon q-points): 3.2 min on 16 vCPUs (AMD EPYC).", "Together these used 3.8 vCPU-hours."]}}